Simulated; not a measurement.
{"formula": "Y4CuAg2Zn", "space_group": "R-3m", "property": "optical response and colour of a metal", "method": {"name": "r²SCAN", "program": "dft", "known_error": "In our tests on 21 metals, its reflectance near 633 nm missed the measured one by 4 percentage points in the median, but by 19 to 28 in copper, TiN and AuAl₂, and in an earlier test by 38 in VN."}, "notes": ["The spectrum is that of independent particles, without local fields or spin–orbit coupling. The free electrons' damping isn't calculated, but taken as 0.1 eV. The transitions between bands are smeared by 0.1 eV, and their lifetimes, which would smooth peaks and dips, are left out.", "A reflectance is a flat surface's at normal incidence, and the colour is that of its mirror reflection in daylight. They and ε are means over polarisations. The film is free-standing and has that mean ε, and the sunlight is AM1.5G. The sphere is far smaller than the wavelength, and a value for a range is a mean over photon energy. The dip is the lowest clear local minimum from 390 to 750 nm, and its place is only rough.", "r²SCAN puts the filled d bands of Ag too high, so any transitions from them begin too low, in a true metal by some tenths of an eV.", "The lowest plasmon is taken as the first energy at which ε₁ rises through zero with an ε₂ under 2, or under 5 if that zero is sharp. The strongest peak of energy loss can lie far higher. Over 8 eV ε₁ often grazes zero, so the plasmon can be many eV wide, and another zero could have counted. Its energy hasn't been tested against measurement."], "values": {"unscreened_plasma_energy_of_free_electrons_eV": 4.4, "polarisation_of_plasmon_and_onset": "none, as they are those of the mean ε", "lowest_plasmon_eV": 11.82, "interband_onset_eV": null, "reflectance_percent": {"450 nm": 34, "550 nm": 43, "633 nm": 47, "650 nm": 49}, "permittivity_at_633_nm": {"ε1": -2.5, "ε2": 8.9}, "dip_in_reflectance": {"wavelength_nm": 410, "reflectance_percent": 32}, "interband_ε2": {"0.5 eV": 55, "0.75 eV": 49, "1 eV": 27, "1.25 eV": 13, "1.5 eV": 9.0, "2 eV": 8.6, "3 eV": 7.0, "5 eV": 4.8}, "plasmonic_quality_−ε1/ε2_at_633_nm": 0.28, "colour_CIELAB": {"L*": 72, "a*": 0, "b*": 10, "C*": 10}, "sunlight_absorbed_by_an_opaque_piece_percent": 42, "daylight_through_a_10_nm_film_percent": 45, "width_of_hyperbolic_range_eV": 0.0, "absorption_of_a_small_sphere_in_water_um2_per_um3": {"400 to 700 nm": 27, "700 to 1350 nm": 8.5}, "mean_interband_ε2_from_800_to_2500_nm": 29}, "structure": {"cell": {"a": 5.055, "c": 24.744}, "sites": [["Y", "6c", 0, 0, 0.1227], ["Y", "6c", 0, 0, 0.3729], ["Cu", "3a", 0, 0, 0], ["Ag", "6c", 0, 0, 0.2473], ["Zn", "3b", 0, 0, 0.5]], "relaxed_in": "r²SCAN", "starting_structure": "a calculated one from the Alexandria database"}, "ground_state": {"method": "r²SCAN", "program": "dft", "energy_above_hull_meV_per_atom": 20, "magnetic_order": "none"}, "notes_on_the_results": {"notes": ["The mean ε₁ first rises through zero at 2.59 eV, but with an ε₂ of 7.3 that is too damped to count as a plasmon. The lowest zero that is sharp, or has little loss, is the plasmon at 11.82 eV.", "Up to 8 eV, the mean ε₂ of the transitions between bands has local peaks of 10 at 3.6 eV and 6.9 at 5.9 eV. It is already over 1 at 0.3 eV, the lowest energy that is looked at, so no onset is given. A clear window, in which it stays under 1 just above the plasmon, is looked for only where the plasmon lies under 5 eV.", "The absorption of a small sphere of it in water has no strong, clear peak between 0.5 and 5 eV, but rises to 100 μm² per μm³ by 5 eV. The sphere's plasmon needs ε₁ near −3.5 and a small ε₂.", "From 4.04 eV to 4.12 eV, ε₁ is negative for one polarisation and positive for another. But to count as hyperbolic it has to be larger in size than ε₂ in both, and no such range is 0.05 eV wide. Within that stretch it comes nearest at 4.09 eV, where ε is 0.11 + 9.2i across c and −0.10 + 9.3i along c."]}, "run_times": {"this_property": ["r²SCAN single point with independent-particle optics (8 atoms, 392 k-points, 130 bands, k·p interpolation between the k-points): 90 s on 4 vCPUs (AMD EPYC)."]}}